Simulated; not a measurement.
{"formula": "VNi12Si3", "space_group": "P4/mmm", "property": "magnetocrystalline anisotropy and orbital moments", "method": {"name": "r²SCAN with spin–orbit coupling, in the projected form, by second variation, summed by tetrahedra", "program": "dft", "known_error": "On 20 ferromagnetic metals in our tests, given their measured structures and orders, it had the measured easy direction for 16 and the anisotropy constant within a factor of two for 10, but another order can reverse its sign. r²SCAN has no unique form for spins that can tilt. On 60 random magnets with small cells, in the DFT code but with smearing, older PAW data and coarser k-meshes, the spin–orbit part in its multicollinear form, which we trust less, differed from the projected form's by a median of 21%, and had the other sign for 6. In the projected form, second variation came within 10% of self-consistent runs for 56 of the 58 of those that had both."}, "notes": ["The anisotropy is for 0 K, and includes the dipolar energy. We haven't tested the orbital moments against measurements.", "An element's sites are numbered as they come in the structure."], "caution": "The crystal's structure or ground state is in some doubt; see the notes after the results.", "structure": {"cell": {"a": 3.48, "c": 13.891}, "sites": [["V", "1a", 0, 0, 0], ["Ni", "1c", 0.5, 0.5, 0], ["Ni", "1d", 0.5, 0.5, 0.5], ["Ni", "2h", 0.5, 0.5, 0.2509], ["Ni", "4i", 0, 0.5, 0.1261], ["Ni", "4i", 0, 0.5, 0.3755], ["Si", "1b", 0, 0, 0.5], ["Si", "2g", 0, 0, 0.2538]], "relaxed_in": "r²SCAN", "starting_structure": "a calculated one from the Alexandria database"}, "values": {"anisotropy_constant_MJ_per_m3": 0.0004, "anisotropy_energy_meV_per_magnetic_atom": 0.0004, "easy_axis": "c", "direction_is_clear_of_the_k_point_error": false, "orbital_moments_μB": {"spins along c": {"V": -0.003, "Ni1": 0.003}, "spins along a": {"V": -0.001, "Ni1": 0.002}}}, "ground_state": {"method": "r²SCAN", "program": "dft", "energy_above_hull_meV_per_atom": 5, "magnetic_order": "ferromagnetic", "kind_of_order_is_decided_in_this_method": false}, "notes_on_the_results": {"notes": ["Spin–orbit coupling is added to the collinear state by second variation. In r²SCAN the spin moments within atomic spheres are V 0.14 μB.", "The easy axis comes out as c. Spins at right angles to it, along a, cost 0.0004 meV per magnetic atom more, so K = 0.0004 MJ/m³, to within about 0.0006 from the k-points and how they are summed. K is too near its error, so which direction is easier isn't settled.", "In meV per magnetic atom, the energy along a less that along c is made of +0.0017 from spin–orbit coupling in second variation with smearing, −0.0013 from removing the smearing and −0.0001 from the dipolar fields between the atoms (without a sample's shape). Half the change in each element's spin–orbit energy is V −0.0002, Ni +0.0019, Si +0.0000. That splits what two elements cause together equally between them, and would add up to the first part if second order were exact. The shares leave out what removing the smearing adds, so they are at best a rough guide to which element causes the anisotropy.", "Orbital moments are means over a site's atoms, projected on orthogonalised (Löwdin) atomic orbitals, in second variation, and positive where parallel to the atom's spin.", "The dipolar part is summed over the spin density of the run without spin–orbit coupling. It leaves out each atom's field on itself, taking an atom to be all the points that lie nearest to it.", "In its projected form, r²SCAN sees the spin density only along the direction that is being tested, so a tilt of the spins away from that direction has no exchange field.", "The finest k-mesh has 2,904 points. The directions' energies are summed on it by tetrahedra, which have no smearing but converge more slowly with the k-mesh. The density, the spin and orbital moments and the elements' shares have a Gaussian smearing of 0.1 eV. The PAW data and the cutoff, of 528 eV, are the defaults of the DFT code.", "The remaining notes are on the crystal's structure and ground state.", "The magnetic order is undecided, since the lowest states are too close to rank with confidence. DFT often gives a metal weak moments that the real one lacks, so this one's may not be real."]}, "run_times": {"this_property": ["r²SCAN single point (16 atoms, 363 k-points, spin-polarised): 86 s on 8 vCPUs (Intel Xeon).", "NumPy and SciPy, dipolar sum over the spin density: 15 s on 8 vCPUs (Intel Xeon).", "r²SCAN single point with force-theorem magnetic anisotropy, continued from the converged state (16 atoms, 363 k-points, 2,904-point k-mesh for the non-self-consistent bands, spin-polarised): 18 min on 8 vCPUs (Intel Xeon).", "Together these used 2.7 vCPU-hours."]}}